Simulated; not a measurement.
{"formula": "Pb4V2O4(Se2O5)(SeO3)4", "space_group": "Fdd2", "property": "the gap and the moments in a hybrid functional", "method": {"name": "a hybrid functional, starting from the crystal as relaxed in r²SCAN", "program": "dft", "settings": {"hybrid": "B3LYP"}, "run_in": "B3LYP", "as_run": ["The DFT code calculated the crystal as relaxed in r²SCAN, with no atom moved, in B3LYP, which has 20% exact exchange at every range, with parameters fitted to molecules."], "in_general": "Bands and any moments are made self-consistent in the hybrid from the ground state's magnetic order, with atoms held and without spin–orbit coupling. The less a crystal screens, the more exact exchange it needs. In our tests against 125 nonmagnetic solids' measured gaps, HSE06 was mostly nearer where PBE0 gave under 5 eV, which averaged 0.5 too wide. PBE0 was nearer above. Beyond 6.5 eV both fell short. The DFT code gives the levels and the moments, and our own scripts find the band edges among them.", "caveats": ["Spin–orbit coupling, which is left out, may narrow this gap. In our tests on 186 insulators with lead, pooled over methods from PBE and r²SCAN to hybrids and G₀W₀, it took 0.3 eV off the gap in the median, and up to 1.4."]}, "notes": ["The DFT code calculated the crystal as relaxed in r²SCAN, with no atom moved, in B3LYP, which has 20% exact exchange at every range, with parameters fitted to molecules."], "values": {"band_gap_by_B3LYP_in_eV": 3.92}, "structure": {"cell": {"a": 12.318, "b": 25.007, "c": 13.1}, "sites": [["Pb", "16b", 0.1047, 0.2106, 0], ["Pb", "16b", 0.1172, 0.1306, 0.7175], ["V", "16b", 0.11, 0.1324, 0.2564], ["Se", "16b", 0.0972, 0.0599, 0.9587], ["Se", "16b", 0.1075, 0.4495, 0.7252], ["Se", "16b", 0.1188, 0.0292, 0.5074], ["O", "8a", 0, 0, 0.4443], ["O", "16b", 0.0146, 0.4268, 0.5337], ["O", "16b", 0.0281, 0.404, 0.7908], ["O", "16b", 0.0458, 0.208, 0.5627], ["O", "16b", 0.046, 0.0582, 0.8387], ["O", "16b", 0.0598, 0.0564, 0.6112], ["O", "16b", 0.0636, 0.1671, 0.1602], ["O", "16b", 0.0692, 0.2251, 0.8038], ["O", "16b", 0.0723, 0.1563, 0.3949], ["O", "16b", 0.0737, 0.3296, 0.4644], ["O", "16b", 0.0858, 0.3698, 0.205]], "relaxed_in": "r²SCAN", "starting_structure": "a measured one from the Crystallography Open Database"}, "notes_on_the_results": {"notes": ["Band gap (B3LYP): 3.92 eV, indirect, from Γ to a point near k = (0.6, 0, 0). The least direct gap is 3.94 eV, at Γ. Spin–orbit coupling, which is left out, may narrow this gap. In our tests on 186 insulators with lead, pooled over methods from PBE and r²SCAN to hybrids and G₀W₀, it took 0.3 eV off the gap in the median, and up to 1.4. r²SCAN's own gap is 2.55 eV, and its least direct gap is 2.56 eV. Here k is in the reciprocal axes of the conventional cell."]}, "run_times": {"this_calculation": ["B3LYP single point with band energies (66 atoms, 9 k-points, bands at 2 k-points): 91 s on 32 vCPUs (AMD EPYC)."]}}